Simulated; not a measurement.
{"formula": "BaAgW2O8", "space_group": "P-1", "property": "dielectric response", "method": {"name": "r²SCAN finite displacements for the vibrations and the Born charges, by forces and Berry phases, and HSE06 perturbation theory for the electronic permittivity, at 0 K, in its magnetic order", "program": "dft", "known_error": "In our tests of this method on magnetic insulators in which HSE06 gave a value, most of them with a U, the electronic permittivity was typically 5% from the measured one (12 crystals, whose mean errors reached 10%), and the static one typically 7% (15, many measured at room temperature, whose mean errors reached 21%), but no tested crystal had a moment on a 4d or 5d metal."}, "notes": ["Perturbation theory here doesn't take r²SCAN with spin, so the electronic permittivity is HSE06's, on the same structure.", "The indices and the reflectance, at normal incidence, hold well below the gap and above the vibrations, and the polarisability is by Clausius and Mossotti's relation. A single permittivity is a mean over directions, and the single index and the reflectance follow from the mean electronic permittivity. The principal indices are listed lowest first, and the birefringence is their spread.", "Tensors have x along a and y in the plane of a and b, and a Born tensor is that of the atom at its site's listed position, with a row for each direction of the field. An element's sites are numbered in the structure's order.", "The listed frequencies are harmonic, at Γ and transverse, with each degenerate set given once. Stability away from Γ wasn't calculated.", "The values leave out spin–orbit coupling.", "The remaining notes are on the crystal's structure and ground state.", "r²SCAN can choose the wrong magnetic order, or give one to a crystal that really has none."], "caution": "Some of these results are doubtful; see the notes after them.", "structure": {"cell": {"a": 4.965, "b": 6.244, "c": 6.738, "alpha": 108.26, "beta": 91.32, "gamma": 110.83}, "sites": [["Ag", "1a", 0, 0, 0], ["Ba", "1f", 0.5, 0, 0.5], ["W", "2i", 0.2476, 0.5222, 0.8453], ["O", "2i", 0.1355, 0.676, 0.1601], ["O", "2i", 0.2258, 0.7853, 0.797], ["O", "2i", 0.285, 0.3461, 0.5961], ["O", "2i", 0.3519, 0.3113, 0.0043]], "relaxed_in": "r²SCAN", "starting_structure": "a calculated one from the Alexandria database"}, "values": {"static_permittivity": 14.7, "electronic_permittivity": 4.62, "ionic_permittivity": 10.1, "refractive_index": 2.15, "principal_refractive_indices": [1.799, 2.167, 2.434], "birefringence": 0.635, "reflectance_below_the_gap": 0.133, "electronic_polarisability_Å3_per_formula_unit": 23.9, "static_permittivity_tensor": [[16.9, 4.5, -2.9], [4.5, 16.9, -2.2], [-2.9, -2.2, 10.3]], "electronic_permittivity_tensor": [[4.82, 0.49, -0.24], [0.49, 5.69, 0.34], [-0.24, 0.34, 3.34]], "born_charges_e": [{"site": "Ag", "mean": 2.42, "tensor": [[2.74, 0.64, -0.84], [0.46, 3.54, 0.59], [-0.42, 0.33, 0.99]]}, {"site": "Ba", "mean": 3.1, "tensor": [[2.65, -0.14, 0.28], [0.02, 3.15, 0.51], [-0.28, 0.75, 3.49]]}, {"site": "W", "mean": 5.92, "tensor": [[6.91, -0.62, 0.27], [0.41, 6.52, -0.33], [-0.1, 0.29, 4.32]]}, {"site": "O1", "mean": -2.19, "tensor": [[-2.71, -1.11, 0.38], [-1.17, -2.07, -0.06], [0.09, -0.22, -1.78]]}, {"site": "O2", "mean": -2.11, "tensor": [[-1.95, 1.55, 0.21], [1.08, -3.43, 0.37], [0.26, 0.2, -0.94]]}, {"site": "O3", "mean": -1.84, "tensor": [[-1.52, 0.72, 0.88], [0.53, -1.31, -0.62], [0.93, -0.9, -2.7]]}, {"site": "O4", "mean": -2.54, "tensor": [[-3.42, -0.79, -1.45], [-1.09, -3.06, 0.09], [-0.82, 0.1, -1.13]]}], "infrared_active_frequencies_cm-1": [39, 90, 98, 106, 136, 181, 206, 226, 256, 292, 361, 385, 414, 465, 577, 682, 775, 899], "permittivity_that_each_adds": [3.85, 0.36, 0.01, 1.23, 0.13, 0.18, 0.01, 0.45, 0.19, 1.16, 0.09, 0.13, 0.1, 0.57, 0.96, 0.3, 0.29, 0.08], "other_optical_frequencies_cm-1": [100, 139, 157, 187, 227, 255, 282, 314, 382, 506, 540, 685, 707, 775, 920], "highest_polar_longitudinal_frequency_cm-1": 944}, "ground_state": {"method": "r²SCAN", "program": "dft", "energy_above_hull_meV_per_atom": 40, "magnetic_order": "antiferromagnetic"}, "notes_on_the_results": {"notes": ["Those differ slightly, which adds to the error of any difference between the runs, and can by itself fail a check.", "Of the 10.1 that the ions add to the mean permittivity, 3.85 comes from the vibration at 39 cm⁻¹ (kinetic energy 75% Ba, 13% W and 10% O), 1.23 from that at 106 cm⁻¹ (67% Ba, 19% O and 13% W) and 1.16 from that at 292 cm⁻¹ (85% O and 12% W). The polar vibrations' mean frequency, weighted by what each adds and taken over inverse squares, is 60 cm⁻¹.", "The lowest optical vibration's kinetic energy is 75% Ba, 13% W and 10% O, and the highest one's 94% O.", "Where the gap without exact exchange is narrow or closed, as it is here, HSE06's electronic permittivity can be far off.", "Whether it has a gap depends on its magnetic state, since it is a metal in at least one other that was tried.", "The structure's symmetry forbids piezoelectricity.", "For comparison, the crystal was relaxed again and calculated wholly in PBEsol, with a U of 5 eV on Ag and 6.2 eV on W. Its volume there is 0.8% smaller. Its gap on the k-mesh is then 0.42 eV. That gives a mean electronic permittivity of 8.60 and a static one of 18.7, with the lowest vibration at 41 cm⁻¹. That relaxation, and any run in PBEsol with phonons or Berry phases, count in this record's times, but not in its values.", "The remaining notes are on the crystal's structure and ground state.", "Without a U, the gap in r²SCAN of a compound with moments on an open d shell can be several times too narrow."]}, "run_times": {"this_property": ["r²SCAN finite-difference Γ-point phonons with their ground state (24 atoms, 120 k-points, spin-polarised): 30 min on 16 vCPUs (Intel Xeon).", "r²SCAN single point with Berry-phase polarisation, 37 runs (24 atoms, 144 k-points, spin-polarised): 23 s to 3.4 min each on 16 vCPUs, summing to 56 min.", "HSE06 single point (24 atoms, 24 k-points, spin-polarised): 74 s on 16 vCPUs (Intel Xeon).", "HSE06 DFPT permittivity and Born charges with their ground state (24 atoms, 24 k-points, further k-points of its own for the field's response, spin-polarised): 18 min on 32 vCPUs (Intel Xeon).", "r²SCAN finite-difference Γ-point phonons with their ground state (24 atoms, 462 k-points, spin-polarised): 5.3 h on 16 vCPUs (Intel Xeon).", "PBEsol+U single point, 4 runs (24 atoms, spin-polarised): from 8 s (32 k-points) to 24 s (144 k-points) on 16 vCPUs (AMD EPYC), summing to 63 s.", "PBEsol+U single point, 2 runs (24 atoms, 18 k-points, spin-polarised, light settings): 15 to 19 s each on 4 vCPUs (AMD EPYC).", "PBEsol+U search for the lowest filling of the orbitals, 2 runs (24 atoms, 12 k-points, spin-polarised, light settings): 16 to 18 s each on 4 vCPUs (AMD EPYC).", "PBEsol+U relaxation (24 atoms, 60 k-points, spin-polarised, 8 steps): 33 s on 16 vCPUs (AMD EPYC).", "PBEsol+U single point with band energies, 2 runs (24 atoms, 120 k-points, spin-polarised): 44 s (bands at 106 k-points) and 50 s (bands at 225 k-points) on 16 vCPUs (AMD EPYC).", "PBEsol+U DFPT Γ-point phonons, permittivity and Born charges with their ground state (24 atoms, 120 k-points, spin-polarised): 1.8 h on 32 vCPUs (Intel Xeon).", "Together these used 176 vCPU-hours."]}}